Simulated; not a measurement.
{"material": "amorphous In₀.₆Ti₀.₄O₁.₇ on GaN", "family": "amorphous insulators on GaN and silicon carbide", "design": {"channel": "GaN", "host": "In", "guest": "Ti", "share": 0.4, "nitrogen": 0}, "what": "one periodic stack of amorphous In₀.₆Ti₀.₄O₁.₇ and GaN(0001), with two interfaces", "formula": "Ga120In26Ti17H18N120O82", "method": "Quenched from the melt with the learned potential PET-MAD, and partly relaxed in r²SCAN with the channel's inner planes held. The barriers use this stack's line-up, HSE06 edges for the channel, and dielectric-dependent PBE0 edges for the vibrating glass. The channel is two mirrored halves, whose backs are capped with hydrogen and face each other across a gap.", "check_against_measurements": {"summary": "Barriers for holes were compared with 18 photoemission values from three groups, mostly of simple oxides on GaN. A change of insulator within one group's values was 0.63 eV off, against 1.03 eV for predicting no change, but among the metal oxides alone it was hardly better than predicting no change. Barriers for electrons failed the same check (1.6 eV off, no better than no change), and oxynitrides, the interface's own dipole and the other properties are unchecked.", "properties": {"barrier for holes": {"bar": "missed, with an error in a change of 0.63 eV, where 0.5 was allowed and predicting no change gives 1.03", "least_change_taken_as_resolved": "0.65 eV"}}, "failed": {"barrier for electrons": "an error in a change of 1.63 eV, against a bar of 0.50 and 1.60 for predicting no change"}}, "known_limit": "Against 12 measured cases on GaN and SiC, ten of this method's conduction edges were within about 0.8 eV, as often high as low. MgO's was about 3 eV too low, and that of an oxide of Al and Ti 1.5 eV too high. So a change in the barrier for electrons between insulators was no better than predicting none.", "caveats": ["By our own rule, a cell is partly crystallised if its cations' strongest Bragg peak is over half a perfect crystal's. Glassy ones have 0.15 to 0.4 of it, and some lie between.", "The hybrid's gaps of these glasses can miss those of real films by about 2 eV either way. Silica's is 9.9 eV against a measured 8.9 (Afanas'ev and Stesmans, 2000), and MgO's barriers on GaN are 2.3 eV for holes and 0.1 for electrons, against a measured 1.2 and 2.8 (Supardan and colleagues, 2019)."], "quench_ps": 14.1, "partly_crystallised": false, "strongest_bragg_peak_of_the_cations": 0.301, "barriers_ev": {"electrons": -0.052, "holes": 0.985}, "r2scan_gap_at_one_k_point_ev": 1.855, "largest_force_left_ev_angstrom": 0.099, "structure_from_learned_potential": {"lattice_angstrom": [[9.567, 5.524, 0.0], [-9.567, 5.524, 0.0], [0.0, 0.0, 46.927]], "sites_fractional": [["Ga", 0.9993, 0.5035, 0.5956], ["Ga", 0.163, 0.8354, 0.5983], ["Ga", 0.9949, 0.9991, 0.5992], ["Ga", 0.1646, 0.3343, 0.5967], ["Ga", 0.3292, 0.6686, 0.5944], ["Ga", 0.3321, 0.1655, 0.5984], ["Ga", 0.4957, 0.5007, 0.5978], ["Ga", 0.6603, 0.8316, 0.5979], ["Ga", 0.4933, 0.9988, 0.5988], ["Ga", 0.6653, 0.3389, 0.599], ["Ga", 0.8343, 0.6716, 0.5994], ["Ga", 0.8293, 0.1657, 0.5978], ["N", 0.1628, 0.6713, 0.5828], ["N", 0.3291, 1.0, 0.5838], ["N", 0.1635, 0.1658, 0.5852], ["N", 0.3308, 0.5005, 0.583], ["N", 0.4972, 0.8357, 0.5833], ["N", 0.4974, 0.3336, 0.5844], ["N", 0.665, 0.6664, 0.5848], ["N", 0.8294, 0.9995, 0.5845], ["N", 0.6619, 0.1682, 0.5855], ["N", 0.8322, 0.5043, 0.5841], ["N", 0.9973, 0.8356, 0.5842], ["N", 0.9967, 0.3324, 0.5837], ["Ga", 0.1659, 0.6679, 0.5419], ["Ga", 0.3328, 0.9998, 0.5427], ["Ga", 0.1662, 0.1658, 0.5432], ["Ga", 0.3335, 0.4997, 0.542], ["Ga", 0.5005, 0.8345, 0.5423], ["Ga", 0.4998, 0.3331, 0.543], ["Ga", 0.6669, 0.6666, 0.5431], ["Ga", 0.8332, 0.9998, 0.543], ["Ga", 0.6657, 0.1669, 0.5434], ["Ga", 0.8327, 0.5008, 0.5428], ["Ga", 0.9995, 0.8334, 0.543], ["Ga", 0.9995, 0.3328, 0.5423], ["N", 0.0, 0.5, 0.5289], ["N", 0.1667, 0.8333, 0.5289], ["N", 0.0, 0.0, 0.5289], ["N", 0.1667, 0.3333, 0.5289], ["N", 0.3333, 0.6667, 0.5289], ["N", 0.3333, 0.1667, 0.5289], ["N", 0.5, 0.5, 0.5289], ["N", 0.6667, 0.8333, 0.5289], ["N", 0.5, 0.0, 0.5289], ["N", 0.6667, 0.3333, 0.5289], ["N", 0.8333, 0.6667, 0.5289], ["N", 0.8333, 0.1667, 0.5289], ["Ga", 0.0, 0.5, 0.4872], ["Ga", 0.1667, 0.8333, 0.4872], ["Ga", 0.0, 0.0, 0.4872], ["Ga", 0.1667, 0.3333, 0.4872], ["Ga", 0.3333, 0.6667, 0.4872], ["Ga", 0.3333, 0.1667, 0.4872], ["Ga", 0.5, 0.5, 0.4872], ["Ga", 0.6667, 0.8333, 0.4872], ["Ga", 0.5, 0.0, 0.4872], ["Ga", 0.6667, 0.3333, 0.4872], ["Ga", 0.8333, 0.6667, 0.4872], ["Ga", 0.8333, 0.1667, 0.4872], ["N", 0.1667, 0.6667, 0.4736], ["N", 0.3333, 1.0, 0.4736], ["N", 0.1667, 0.1667, 0.4736], ["N", 0.3333, 0.5, 0.4736], ["N", 0.5, 0.8333, 0.4736], ["N", 0.5, 0.3333, 0.4736], ["N", 0.6667, 0.6667, 0.4736], ["N", 0.8333, 1.0, 0.4736], ["N", 0.6667, 0.1667, 0.4736], ["N", 0.8333, 0.5, 0.4736], ["N", 0.0, 0.8333, 0.4736], ["N", 1.0, 0.3333, 0.4736], ["Ga", 0.1667, 0.6667, 0.4319], ["Ga", 0.3333, 1.0, 0.4319], ["Ga", 0.1667, 0.1667, 0.4319], ["Ga", 0.3333, 0.5, 0.4319], ["Ga", 0.5, 0.8333, 0.4319], ["Ga", 0.5, 0.3333, 0.4319], ["Ga", 0.6667, 0.6667, 0.4319], ["Ga", 0.8333, 1.0, 0.4319], ["Ga", 0.6667, 0.1667, 0.4319], ["Ga", 0.8333, 0.5, 0.4319], ["Ga", 0.0, 0.8333, 0.4319], ["Ga", 1.0, 0.3333, 0.4319], ["N", 0.0, 0.5, 0.4182], ["N", 0.1667, 0.8333, 0.4182], ["N", 0.0, 0.0, 0.4182], ["N", 0.1667, 0.3333, 0.4182], ["N", 0.3333, 0.6667, 0.4182], ["N", 0.3333, 0.1667, 0.4182], ["N", 0.5, 0.5, 0.4182], ["N", 0.6667, 0.8333, 0.4182], ["N", 0.5, 0.0, 0.4182], ["N", 0.6667, 0.3333, 0.4182], ["N", 0.8333, 0.6667, 0.4182], ["N", 0.8333, 0.1667, 0.4182], ["Ga", 0.0, 0.5, 0.3765], ["Ga", 0.1667, 0.8333, 0.3765], ["Ga", 0.0, 0.0, 0.3765], ["Ga", 0.1667, 0.3333, 0.3765], ["Ga", 0.3333, 0.6667, 0.3765], ["Ga", 0.3333, 0.1667, 0.3765], ["Ga", 0.5, 0.5, 0.3765], ["Ga", 0.6667, 0.8333, 0.3765], ["Ga", 0.5, 0.0, 0.3765], ["Ga", 0.6667, 0.3333, 0.3765], ["Ga", 0.8333, 0.6667, 0.3765], ["Ga", 0.8333, 0.1667, 0.3765], ["N", 0.1667, 0.6667, 0.3629], ["N", 0.3333, 1.0, 0.3629], ["N", 0.1667, 0.1667, 0.3629], ["N", 0.3333, 0.5, 0.3629], ["N", 0.5, 0.8333, 0.3629], ["N", 0.5, 0.3333, 0.3629], ["N", 0.6667, 0.6667, 0.3629], ["N", 0.8333, 1.0, 0.3629], ["N", 0.6667, 0.1667, 0.3629], ["N", 0.8333, 0.5, 0.3629], ["N", 0.0, 0.8333, 0.3629], ["N", 1.0, 0.3333, 0.3629], ["H", 0.3333, 1.0, 0.3411], ["H", 0.1667, 0.1667, 0.3411], ["H", 0.3333, 0.5, 0.3411], ["H", 0.5, 0.8333, 0.3411], ["H", 0.6667, 0.6667, 0.3411], ["H", 0.6667, 0.1667, 0.3411], ["H", 0.8333, 0.5, 0.3411], ["H", 0.0, 0.8333, 0.3411], ["H", 1.0, 0.3333, 0.3411], ["Ga", 0.0013, 0.4952, 0.0014], ["Ga", 0.1668, 0.8314, 0.9993], ["Ga", 0.9994, 0.9962, 0.9999], ["Ga", 0.1685, 0.331, 0.0002], ["Ga", 0.3328, 0.6594, 0.0009], ["Ga", 0.3365, 0.164, 0.9999], ["Ga", 0.4989, 0.4964, 0.0001], ["Ga", 0.6698, 0.8346, 0.0005], ["Ga", 0.4986, 0.9966, 0.999], ["Ga", 0.6703, 0.3323, 0.0013], ["Ga", 0.8355, 0.6625, 0.9999], ["Ga", 0.8371, 0.1652, 0.0001], ["N", 0.1674, 0.6644, 0.0132], ["N", 0.3337, 0.9967, 0.0139], ["N", 0.1676, 0.1631, 0.0127], ["N", 0.3337, 0.4949, 0.0148], ["N", 0.5, 0.8303, 0.0134], ["N", 0.5025, 0.3318, 0.014], ["N", 0.668, 0.665, 0.0123], ["N", 0.8352, 0.999, 0.0144], ["N", 0.6678, 0.1627, 0.0128], ["N", 0.8361, 0.4984, 0.0147], ["N", 0.9995, 0.8304, 0.0136], ["N", 0.0022, 0.3299, 0.0146], ["Ga", 0.1669, 0.6668, 0.0551], ["Ga", 0.3334, 0.9995, 0.0551], ["Ga", 0.1668, 0.1662, 0.0548], ["Ga", 0.3334, 0.4992, 0.0557], ["Ga", 0.5001, 0.8333, 0.055], ["Ga", 0.5001, 0.3331, 0.0553], ["Ga", 0.667, 0.6665, 0.0548], ["Ga", 0.8339, 0.0001, 0.0555], ["Ga", 0.6668, 0.1657, 0.0549], ["Ga", 0.8338, 0.5001, 0.0557], ["Ga", 0.0001, 0.833, 0.055], ["Ga", 0.0004, 0.3327, 0.0556], ["N", 0.0, 0.5, 0.069], ["N", 0.1667, 0.8333, 0.069], ["N", 0.0, 0.0, 0.069], ["N", 0.1667, 0.3333, 0.069], ["N", 0.3333, 0.6667, 0.069], ["N", 0.3333, 0.1667, 0.069], ["N", 0.5, 0.5, 0.069], ["N", 0.6667, 0.8333, 0.069], ["N", 0.5, 0.0, 0.069], ["N", 0.6667, 0.3333, 0.069], ["N", 0.8333, 0.6667, 0.069], ["N", 0.8333, 0.1667, 0.069], ["Ga", 0.0, 0.5, 0.1107], ["Ga", 0.1667, 0.8333, 0.1107], ["Ga", 0.0, 0.0, 0.1107], ["Ga", 0.1667, 0.3333, 0.1107], ["Ga", 0.3333, 0.6667, 0.1107], ["Ga", 0.3333, 0.1667, 0.1107], ["Ga", 0.5, 0.5, 0.1107], ["Ga", 0.6667, 0.8333, 0.1107], ["Ga", 0.5, 0.0, 0.1107], ["Ga", 0.6667, 0.3333, 0.1107], ["Ga", 0.8333, 0.6667, 0.1107], ["Ga", 0.8333, 0.1667, 0.1107], ["N", 0.1667, 0.6667, 0.1243], ["N", 0.3333, 1.0, 0.1243], ["N", 0.1667, 0.1667, 0.1243], ["N", 0.3333, 0.5, 0.1243], ["N", 0.5, 0.8333, 0.1243], ["N", 0.5, 0.3333, 0.1243], ["N", 0.6667, 0.6667, 0.1243], ["N", 0.8333, 1.0, 0.1243], ["N", 0.6667, 0.1667, 0.1243], ["N", 0.8333, 0.5, 0.1243], ["N", 0.0, 0.8333, 0.1243], ["N", 1.0, 0.3333, 0.1243], ["Ga", 0.1667, 0.6667, 0.166], ["Ga", 0.3333, 1.0, 0.166], ["Ga", 0.1667, 0.1667, 0.166], ["Ga", 0.3333, 0.5, 0.166], ["Ga", 0.5, 0.8333, 0.166], ["Ga", 0.5, 0.3333, 0.166], ["Ga", 0.6667, 0.6667, 0.166], ["Ga", 0.8333, 1.0, 0.166], ["Ga", 0.6667, 0.1667, 0.166], ["Ga", 0.8333, 0.5, 0.166], ["Ga", 0.0, 0.8333, 0.166], ["Ga", 1.0, 0.3333, 0.166], ["N", 0.0, 0.5, 0.1797], ["N", 0.1667, 0.8333, 0.1797], ["N", 0.0, 0.0, 0.1797], ["N", 0.1667, 0.3333, 0.1797], ["N", 0.3333, 0.6667, 0.1797], ["N", 0.3333, 0.1667, 0.1797], ["N", 0.5, 0.5, 0.1797], ["N", 0.6667, 0.8333, 0.1797], ["N", 0.5, 0.0, 0.1797], ["N", 0.6667, 0.3333, 0.1797], ["N", 0.8333, 0.6667, 0.1797], ["N", 0.8333, 0.1667, 0.1797], ["Ga", 0.0, 0.5, 0.2214], ["Ga", 0.1667, 0.8333, 0.2214], ["Ga", 0.0, 0.0, 0.2214], ["Ga", 0.1667, 0.3333, 0.2214], ["Ga", 0.3333, 0.6667, 0.2214], ["Ga", 0.3333, 0.1667, 0.2214], ["Ga", 0.5, 0.5, 0.2214], ["Ga", 0.6667, 0.8333, 0.2214], ["Ga", 0.5, 0.0, 0.2214], ["Ga", 0.6667, 0.3333, 0.2214], ["Ga", 0.8333, 0.6667, 0.2214], ["Ga", 0.8333, 0.1667, 0.2214], ["N", 0.1667, 0.6667, 0.235], ["N", 0.3333, 1.0, 0.235], ["N", 0.1667, 0.1667, 0.235], ["N", 0.3333, 0.5, 0.235], ["N", 0.5, 0.8333, 0.235], ["N", 0.5, 0.3333, 0.235], ["N", 0.6667, 0.6667, 0.235], ["N", 0.8333, 1.0, 0.235], ["N", 0.6667, 0.1667, 0.235], ["N", 0.8333, 0.5, 0.235], ["N", 0.0, 0.8333, 0.235], ["N", 1.0, 0.3333, 0.235], ["H", 0.3333, 1.0, 0.2568], ["H", 0.1667, 0.1667, 0.2568], ["H", 0.3333, 0.5, 0.2568], ["H", 0.5, 0.8333, 0.2568], ["H", 0.6667, 0.6667, 0.2568], ["H", 0.6667, 0.1667, 0.2568], ["H", 0.8333, 0.5, 0.2568], ["H", 0.0, 0.8333, 0.2568], ["H", 1.0, 0.3333, 0.2568], ["O", 0.1818, 0.3531, 0.6365], ["O", 0.4895, 0.4934, 0.6369], ["O", 0.3584, 0.4208, 0.8174], ["O", 0.1687, 0.632, 0.7262], ["O", 0.1579, 0.9783, 0.9104], ["In", 0.4552, 0.7951, 0.6612], ["O", 0.231, 0.3105, 0.6973], ["O", 0.8279, 0.1656, 0.6373], ["O", 0.3459, 0.638, 0.9623], ["O", 0.8971, 0.3603, 0.8031], ["O", 0.1655, 0.997, 0.6809], ["In", 0.4185, 0.5862, 0.8474], ["O", 0.1485, 0.8562, 0.6376], ["O", 0.1744, 0.4766, 0.9166], ["In", 0.3372, 0.3175, 0.6607], ["O", 0.0402, 0.4201, 0.6849], ["Ti", 0.3205, 0.9916, 0.6619], ["In", 0.8712, 0.132, 0.8764], ["In", 0.5437, 0.019, 0.8892], ["O", 0.0477, 0.1421, 0.8592], ["In", 0.8461, 0.3412, 0.657], ["O", 0.7548, 0.3373, 0.6951], ["O", 0.684, 0.3499, 0.857], ["O", 0.6822, 0.8712, 0.9611], ["O", 0.505, 0.9016, 0.7496], ["O", 0.9946, 0.6359, 0.9156], ["O", 0.3667, 0.0237, 0.7623], ["O", 0.8301, 0.1709, 0.7589], ["In", 0.1767, 0.1582, 0.894], ["Ti", 0.1765, 0.9984, 0.7683], ["O", 0.7778, 0.8731, 0.7455], ["O", 0.4417, 0.1135, 0.6902], ["Ti", 0.6091, 0.888, 0.825], ["In", 0.3223, 0.9937, 0.9356], ["O", 0.4757, 0.6472, 0.9162], ["O", 0.9674, 0.9734, 0.9607], ["Ti", 0.849, 0.4921, 0.9403], ["O", 0.9027, 0.3201, 0.8598], ["O", 0.6433, 0.1744, 0.7344], ["In", 0.06, 0.4836, 0.8318], ["O", 0.97, 0.9813, 0.6385], ["O", 0.6376, 0.8295, 0.6364], ["O", 0.3019, 0.658, 0.6329], ["Ti", 0.8406, 0.0034, 0.9395], ["Ti", 0.0179, 0.3357, 0.9374], ["O", 0.8517, 0.6434, 0.9607], ["O", 0.0675, 0.0444, 0.7462], ["O", 0.5669, 0.5489, 0.8668], ["O", 0.3122, 0.5773, 0.6818], ["Ti", 0.5662, 0.2593, 0.7087], ["In", 0.7153, 0.2324, 0.825], ["In", 0.6721, 0.5403, 0.6594], ["In", 0.517, 0.3274, 0.9385], ["In", 0.3688, 0.5601, 0.7819], ["O", 0.6716, 0.0645, 0.8537], ["Ti", 0.9956, 0.3059, 0.7778], ["O", 0.3573, 0.165, 0.9612], ["O", 0.8655, 0.1432, 0.7013], ["O", 0.4606, 0.7234, 0.8107], ["In", 0.1708, 0.6471, 0.8944], ["O", 0.6652, 0.6547, 0.7003], ["O", 0.9063, 0.9255, 0.691], ["In", 0.6919, 0.9861, 0.7276], ["O", 0.6893, 0.3551, 0.9621], ["O", 0.9935, 0.1703, 0.9152], ["In", 0.4786, 0.3415, 0.7843], ["O", 0.0561, 0.9211, 0.7963], ["O", 0.7047, 0.9998, 0.9095], ["O", 0.8398, 0.8542, 0.9126], ["In", 0.0536, 0.137, 0.7097], ["In", 0.9027, 0.965, 0.7817], ["In", 0.6598, 0.7276, 0.8916], ["O", 0.8716, 0.1663, 0.961], ["O", 0.9788, 0.4585, 0.9623], ["In", 0.5027, 0.496, 0.7251], ["O", 0.2802, 0.1725, 0.7889], ["Ti", 0.8575, 0.2962, 0.7251], ["O", 0.9909, 0.5834, 0.8618], ["O", 0.7662, 0.9, 0.8155], ["O", 0.1713, 0.351, 0.9606], ["Ti", 0.9962, 0.6571, 0.7297], ["O", 0.5251, 0.3916, 0.6872], ["O", 0.497, 0.3103, 0.7393], ["O", 0.9533, 0.7185, 0.6956], ["O", 0.6936, 0.3749, 0.6376], ["O", 0.0172, 0.4989, 0.6345], ["O", 0.315, 0.8462, 0.6843], ["Ti", 0.8239, 0.7743, 0.7184], ["O", 0.5631, 0.7993, 0.8626], ["Ti", 0.8449, 0.4396, 0.8808], ["O", 0.8606, 0.6804, 0.7462], ["Ti", 0.1711, 0.4977, 0.6538], ["O", 0.5875, 0.2429, 0.7935], ["In", 0.7955, 0.9901, 0.6614], ["O", 0.7129, 0.459, 0.9095], ["O", 0.0212, 0.1793, 0.7973], ["In", 0.5067, 0.3408, 0.875], ["O", 0.6178, 0.9086, 0.6882], ["O", 0.3589, 0.8447, 0.9072], ["O", 0.4495, 0.9713, 0.637], ["O", 0.3373, 0.1575, 0.6377], ["O", 0.4851, 0.1599, 0.9057], ["In", 0.4904, 0.8164, 0.9403], ["In", 0.9928, 0.8193, 0.9339], ["O", 0.3491, 0.5407, 0.7374], ["Ti", 0.3408, 0.4892, 0.9367], ["O", 0.8469, 0.6921, 0.6392], ["In", 0.1922, 0.2076, 0.8248], ["O", 0.3164, 0.2012, 0.8586], ["O", 0.359, 0.347, 0.9121], ["O", 0.8848, 0.3615, 0.9139], ["O", 0.1565, 0.479, 0.7923], ["O", 0.0599, 0.3354, 0.738], ["O", 0.5411, 0.5381, 0.77], ["O", 0.16, 0.8389, 0.9606], ["O", 0.1354, 0.8286, 0.7449], ["O", 0.4821, 0.9801, 0.9597], ["In", 0.3227, 0.8515, 0.7283], ["O", 0.6008, 0.0231, 0.8018], ["Ti", 0.5455, 0.0828, 0.7693], ["Ti", 0.0141, 0.8645, 0.6626], ["Ti", 0.1933, 0.4903, 0.7143], ["O", 0.4752, 0.4739, 0.961], ["O", 0.91, 0.4618, 0.7405], ["O", 0.2343, 0.5793, 0.8583]]}, "structure_after_r2scan": {"lattice_angstrom": [[9.567, 5.524, 0.0], [-9.567, 5.524, 0.0], [0.0, 0.0, 46.927]], "sites_fractional": [["Ga", 0.0007, 0.5037, 0.5956], ["Ga", 0.1646, 0.8362, 0.5979], ["Ga", 0.9968, 0.9998, 0.5989], ["Ga", 0.1661, 0.3347, 0.5967], ["Ga", 0.3305, 0.6687, 0.5943], ["Ga", 0.3344, 0.1664, 0.5983], ["Ga", 0.4975, 0.5014, 0.5977], ["Ga", 0.6619, 0.832, 0.5977], ["Ga", 0.495, 0.9992, 0.5984], ["Ga", 0.6673, 0.3393, 0.5991], ["Ga", 0.8362, 0.6723, 0.5994], ["Ga", 0.831, 0.1663, 0.5979], ["N", 0.1642, 0.6717, 0.5829], ["N", 0.3307, 0.0007, 0.5838], ["N", 0.1656, 0.1666, 0.5853], ["N", 0.3321, 0.5008, 0.5831], ["N", 0.4986, 0.8359, 0.5833], ["N", 0.4995, 0.3344, 0.5845], ["N", 0.6669, 0.6671, 0.5848], ["N", 0.8311, 0.0002, 0.5846], ["N", 0.6639, 0.1688, 0.5855], ["N", 0.8339, 0.505, 0.5843], ["N", 0.9988, 0.8362, 0.5842], ["N", 0.9983, 0.3328, 0.5838], ["Ga", 0.1661, 0.668, 0.5419], ["Ga", 0.333, 1.0, 0.5426], ["Ga", 0.1665, 0.1661, 0.5431], ["Ga", 0.3336, 0.4998, 0.542], ["Ga", 0.5006, 0.8345, 0.5422], ["Ga", 0.5001, 0.3333, 0.543], ["Ga", 0.6672, 0.6667, 0.5431], ["Ga", 0.8333, 0.0, 0.5429], ["Ga", 0.666, 0.1671, 0.5433], ["Ga", 0.8329, 0.501, 0.5428], ["Ga", 0.9996, 0.8334, 0.5429], ["Ga", 0.9997, 0.3328, 0.5423], ["N", 0.0, 0.5, 0.5289], ["N", 0.1667, 0.8333, 0.5289], ["N", 0.0, 0.0, 0.5289], ["N", 0.1667, 0.3333, 0.5289], ["N", 0.3333, 0.6667, 0.5289], ["N", 0.3333, 0.1667, 0.5289], ["N", 0.5, 0.5, 0.5289], ["N", 0.6667, 0.8333, 0.5289], ["N", 0.5, 0.0, 0.5289], ["N", 0.6667, 0.3333, 0.5289], ["N", 0.8333, 0.6667, 0.5289], ["N", 0.8333, 0.1667, 0.5289], ["Ga", 0.0, 0.5, 0.4872], ["Ga", 0.1667, 0.8333, 0.4872], ["Ga", 0.0, 0.0, 0.4872], ["Ga", 0.1667, 0.3333, 0.4872], ["Ga", 0.3333, 0.6667, 0.4872], ["Ga", 0.3333, 0.1667, 0.4872], ["Ga", 0.5, 0.5, 0.4872], ["Ga", 0.6667, 0.8333, 0.4872], ["Ga", 0.5, 0.0, 0.4872], ["Ga", 0.6667, 0.3333, 0.4872], ["Ga", 0.8333, 0.6667, 0.4872], ["Ga", 0.8333, 0.1667, 0.4872], ["N", 0.1667, 0.6667, 0.4736], ["N", 0.3333, 1.0, 0.4736], ["N", 0.1667, 0.1667, 0.4736], ["N", 0.3333, 0.5, 0.4736], ["N", 0.5, 0.8333, 0.4736], ["N", 0.5, 0.3333, 0.4736], ["N", 0.6667, 0.6667, 0.4736], ["N", 0.8333, 1.0, 0.4736], ["N", 0.6667, 0.1667, 0.4736], ["N", 0.8333, 0.5, 0.4736], ["N", 0.0, 0.8333, 0.4736], ["N", 1.0, 0.3333, 0.4736], ["Ga", 0.1667, 0.6667, 0.4319], ["Ga", 0.3333, 1.0, 0.4319], ["Ga", 0.1667, 0.1667, 0.4319], ["Ga", 0.3333, 0.5, 0.4319], ["Ga", 0.5, 0.8333, 0.4319], ["Ga", 0.5, 0.3333, 0.4319], ["Ga", 0.6667, 0.6667, 0.4319], ["Ga", 0.8333, 1.0, 0.4319], ["Ga", 0.6667, 0.1667, 0.4319], ["Ga", 0.8333, 0.5, 0.4319], ["Ga", 0.0, 0.8333, 0.4319], ["Ga", 1.0, 0.3333, 0.4319], ["N", 0.0, 0.5, 0.4182], ["N", 0.1667, 0.8333, 0.4182], ["N", 0.0, 0.0, 0.4182], ["N", 0.1667, 0.3333, 0.4182], ["N", 0.3333, 0.6667, 0.4182], ["N", 0.3333, 0.1667, 0.4182], ["N", 0.5, 0.5, 0.4182], ["N", 0.6667, 0.8333, 0.4182], ["N", 0.5, 0.0, 0.4182], ["N", 0.6667, 0.3333, 0.4182], ["N", 0.8333, 0.6667, 0.4182], ["N", 0.8333, 0.1667, 0.4182], ["Ga", 0.0, 0.5, 0.3765], ["Ga", 0.1667, 0.8333, 0.3765], ["Ga", 0.0, 0.0, 0.3765], ["Ga", 0.1667, 0.3333, 0.3765], ["Ga", 0.3333, 0.6667, 0.3765], ["Ga", 0.3333, 0.1667, 0.3765], ["Ga", 0.5, 0.5, 0.3765], ["Ga", 0.6667, 0.8333, 0.3765], ["Ga", 0.5, 0.0, 0.3765], ["Ga", 0.6667, 0.3333, 0.3765], ["Ga", 0.8333, 0.6667, 0.3765], ["Ga", 0.8333, 0.1667, 0.3765], ["N", 0.1667, 0.6667, 0.3629], ["N", 0.3333, 1.0, 0.3629], ["N", 0.1667, 0.1667, 0.3629], ["N", 0.3333, 0.5, 0.3629], ["N", 0.5, 0.8333, 0.3629], ["N", 0.5, 0.3333, 0.3629], ["N", 0.6667, 0.6667, 0.3629], ["N", 0.8333, 1.0, 0.3629], ["N", 0.6667, 0.1667, 0.3629], ["N", 0.8333, 0.5, 0.3629], ["N", 0.0, 0.8333, 0.3629], ["N", 1.0, 0.3333, 0.3629], ["H", 0.3333, 1.0, 0.3411], ["H", 0.1667, 0.1667, 0.3411], ["H", 0.3333, 0.5, 0.3411], ["H", 0.5, 0.8333, 0.3411], ["H", 0.6667, 0.6667, 0.3411], ["H", 0.6667, 0.1667, 0.3411], ["H", 0.8333, 0.5, 0.3411], ["H", 0.0, 0.8333, 0.3411], ["H", 1.0, 0.3333, 0.3411], ["Ga", 0.0015, 0.4967, 0.0016], ["Ga", 0.1674, 0.8329, 0.9992], ["Ga", 0.9998, 0.9974, 0.0], ["Ga", 0.1691, 0.333, 0.0004], ["Ga", 0.3337, 0.6614, 0.0009], ["Ga", 0.3368, 0.1654, 1.0], ["Ga", 0.4992, 0.4981, 0.0003], ["Ga", 0.6705, 0.8363, 0.0007], ["Ga", 0.4989, 0.9979, 0.9993], ["Ga", 0.6707, 0.3338, 0.0014], ["Ga", 0.8362, 0.6639, 0.9999], ["Ga", 0.838, 0.1667, 0.0003], ["N", 0.1681, 0.6658, 0.0131], ["N", 0.3341, 0.9981, 0.0139], ["N", 0.1681, 0.1648, 0.0127], ["N", 0.3342, 0.4967, 0.0149], ["N", 0.5009, 0.8319, 0.0135], ["N", 0.503, 0.3333, 0.014], ["N", 0.6689, 0.6666, 0.0124], ["N", 0.8362, 0.0006, 0.0145], ["N", 0.6686, 0.1643, 0.0128], ["N", 0.8366, 0.4997, 0.0148], ["N", 0.0003, 0.8317, 0.0136], ["N", 0.0029, 0.3316, 0.0146], ["Ga", 0.167, 0.6671, 0.055], ["Ga", 0.3334, 0.9996, 0.0551], ["Ga", 0.1668, 0.1665, 0.0548], ["Ga", 0.3333, 0.4994, 0.0558], ["Ga", 0.5001, 0.8335, 0.0551], ["Ga", 0.5001, 0.3333, 0.0554], ["Ga", 0.6671, 0.6667, 0.0548], ["Ga", 0.834, 0.0003, 0.0556], ["Ga", 0.6668, 0.1659, 0.0549], ["Ga", 0.8338, 0.5003, 0.0558], ["Ga", 0.0002, 0.8332, 0.0551], ["Ga", 0.0005, 0.333, 0.0557], ["N", 0.0, 0.5, 0.069], ["N", 0.1667, 0.8333, 0.069], ["N", 0.0, 0.0, 0.069], ["N", 0.1667, 0.3333, 0.069], ["N", 0.3333, 0.6667, 0.069], ["N", 0.3333, 0.1667, 0.069], ["N", 0.5, 0.5, 0.069], ["N", 0.6667, 0.8333, 0.069], ["N", 0.5, 0.0, 0.069], ["N", 0.6667, 0.3333, 0.069], ["N", 0.8333, 0.6667, 0.069], ["N", 0.8333, 0.1667, 0.069], ["Ga", 0.0, 0.5, 0.1107], ["Ga", 0.1667, 0.8333, 0.1107], ["Ga", 0.0, 0.0, 0.1107], ["Ga", 0.1667, 0.3333, 0.1107], ["Ga", 0.3333, 0.6667, 0.1107], ["Ga", 0.3333, 0.1667, 0.1107], ["Ga", 0.5, 0.5, 0.1107], ["Ga", 0.6667, 0.8333, 0.1107], ["Ga", 0.5, 0.0, 0.1107], ["Ga", 0.6667, 0.3333, 0.1107], ["Ga", 0.8333, 0.6667, 0.1107], ["Ga", 0.8333, 0.1667, 0.1107], ["N", 0.1667, 0.6667, 0.1243], ["N", 0.3333, 1.0, 0.1243], ["N", 0.1667, 0.1667, 0.1243], ["N", 0.3333, 0.5, 0.1243], ["N", 0.5, 0.8333, 0.1243], ["N", 0.5, 0.3333, 0.1243], ["N", 0.6667, 0.6667, 0.1243], ["N", 0.8333, 1.0, 0.1243], ["N", 0.6667, 0.1667, 0.1243], ["N", 0.8333, 0.5, 0.1243], ["N", 0.0, 0.8333, 0.1243], ["N", 1.0, 0.3333, 0.1243], ["Ga", 0.1667, 0.6667, 0.166], ["Ga", 0.3333, 1.0, 0.166], ["Ga", 0.1667, 0.1667, 0.166], ["Ga", 0.3333, 0.5, 0.166], ["Ga", 0.5, 0.8333, 0.166], ["Ga", 0.5, 0.3333, 0.166], ["Ga", 0.6667, 0.6667, 0.166], ["Ga", 0.8333, 1.0, 0.166], ["Ga", 0.6667, 0.1667, 0.166], ["Ga", 0.8333, 0.5, 0.166], ["Ga", 0.0, 0.8333, 0.166], ["Ga", 1.0, 0.3333, 0.166], ["N", 0.0, 0.5, 0.1797], ["N", 0.1667, 0.8333, 0.1797], ["N", 0.0, 0.0, 0.1797], ["N", 0.1667, 0.3333, 0.1797], ["N", 0.3333, 0.6667, 0.1797], ["N", 0.3333, 0.1667, 0.1797], ["N", 0.5, 0.5, 0.1797], ["N", 0.6667, 0.8333, 0.1797], ["N", 0.5, 0.0, 0.1797], ["N", 0.6667, 0.3333, 0.1797], ["N", 0.8333, 0.6667, 0.1797], ["N", 0.8333, 0.1667, 0.1797], ["Ga", 0.0, 0.5, 0.2214], ["Ga", 0.1667, 0.8333, 0.2214], ["Ga", 0.0, 0.0, 0.2214], ["Ga", 0.1667, 0.3333, 0.2214], ["Ga", 0.3333, 0.6667, 0.2214], ["Ga", 0.3333, 0.1667, 0.2214], ["Ga", 0.5, 0.5, 0.2214], ["Ga", 0.6667, 0.8333, 0.2214], ["Ga", 0.5, 0.0, 0.2214], ["Ga", 0.6667, 0.3333, 0.2214], ["Ga", 0.8333, 0.6667, 0.2214], ["Ga", 0.8333, 0.1667, 0.2214], ["N", 0.1667, 0.6667, 0.235], ["N", 0.3333, 1.0, 0.235], ["N", 0.1667, 0.1667, 0.235], ["N", 0.3333, 0.5, 0.235], ["N", 0.5, 0.8333, 0.235], ["N", 0.5, 0.3333, 0.235], ["N", 0.6667, 0.6667, 0.235], ["N", 0.8333, 1.0, 0.235], ["N", 0.6667, 0.1667, 0.235], ["N", 0.8333, 0.5, 0.235], ["N", 0.0, 0.8333, 0.235], ["N", 1.0, 0.3333, 0.235], ["H", 0.3333, 1.0, 0.2568], ["H", 0.1667, 0.1667, 0.2568], ["H", 0.3333, 0.5, 0.2568], ["H", 0.5, 0.8333, 0.2568], ["H", 0.6667, 0.6667, 0.2568], ["H", 0.6667, 0.1667, 0.2568], ["H", 0.8333, 0.5, 0.2568], ["H", 0.0, 0.8333, 0.2568], ["H", 1.0, 0.3333, 0.2568], ["O", 0.1843, 0.3543, 0.6368], ["O", 0.4931, 0.4941, 0.6369], ["O", 0.3633, 0.4296, 0.8175], ["O", 0.1743, 0.6395, 0.7265], ["O", 0.161, 0.9824, 0.9105], ["In", 0.4606, 0.798, 0.661], ["O", 0.236, 0.3161, 0.6977], ["O", 0.8315, 0.1663, 0.6376], ["O", 0.3493, 0.6437, 0.9623], ["O", 0.9071, 0.3682, 0.8042], ["O", 0.1716, 0.9968, 0.6808], ["In", 0.4272, 0.5943, 0.8476], ["O", 0.1523, 0.8581, 0.6373], ["O", 0.1754, 0.4818, 0.9171], ["In", 0.3397, 0.3192, 0.6608], ["O", 0.0471, 0.4263, 0.6852], ["Ti", 0.3257, 0.9938, 0.6614], ["In", 0.8795, 0.1409, 0.8768], ["In", 0.5511, 0.0267, 0.8897], ["O", 0.0537, 0.1464, 0.8596], ["In", 0.8494, 0.3414, 0.6577], ["O", 0.7603, 0.3458, 0.6958], ["O", 0.6942, 0.3564, 0.8573], ["O", 0.6847, 0.8748, 0.9615], ["O", 0.5106, 0.9065, 0.7501], ["O", 0.9926, 0.6357, 0.915], ["O", 0.3737, 0.0299, 0.7632], ["O", 0.8352, 0.1796, 0.7604], ["In", 0.1826, 0.1642, 0.8945], ["Ti", 0.1837, 0.0051, 0.7688], ["O", 0.7887, 0.8845, 0.7453], ["O", 0.448, 0.1153, 0.6901], ["Ti", 0.6181, 0.8957, 0.8257], ["In", 0.3254, 0.9973, 0.9357], ["O", 0.4792, 0.6516, 0.9162], ["O", 0.9695, 0.9761, 0.9608], ["Ti", 0.848, 0.4935, 0.9404], ["O", 0.9173, 0.3328, 0.861], ["O", 0.6474, 0.178, 0.7344], ["In", 0.0719, 0.496, 0.8319], ["O", 0.9753, 0.9838, 0.6384], ["O", 0.6418, 0.8313, 0.6363], ["O", 0.3056, 0.6595, 0.6329], ["Ti", 0.8423, 0.0068, 0.9399], ["Ti", 0.0191, 0.3393, 0.938], ["O", 0.8536, 0.6464, 0.9607], ["O", 0.0797, 0.0577, 0.7468], ["O", 0.5735, 0.554, 0.867], ["O", 0.3167, 0.581, 0.6819], ["Ti", 0.5693, 0.2622, 0.7086], ["In", 0.723, 0.24, 0.825], ["In", 0.6761, 0.5405, 0.6592], ["In", 0.5168, 0.332, 0.939], ["In", 0.3772, 0.5696, 0.7817], ["O", 0.6817, 0.0749, 0.8546], ["Ti", 0.0051, 0.3159, 0.7781], ["O", 0.3578, 0.1675, 0.9613], ["O", 0.8684, 0.1524, 0.7022], ["O", 0.4722, 0.7314, 0.8109], ["In", 0.1764, 0.6536, 0.8948], ["O", 0.6721, 0.6578, 0.7009], ["O", 0.9144, 0.9341, 0.6913], ["In", 0.6957, 0.9907, 0.7275], ["O", 0.6895, 0.3578, 0.9623], ["O", 0.9967, 0.1756, 0.9156], ["In", 0.4837, 0.3452, 0.784], ["O", 0.0592, 0.9219, 0.7957], ["O", 0.7077, 0.0058, 0.9107], ["O", 0.8436, 0.8596, 0.9129], ["In", 0.0561, 0.146, 0.7105], ["In", 0.9123, 0.9765, 0.7816], ["In", 0.6649, 0.7302, 0.8922], ["O", 0.875, 0.1702, 0.9613], ["O", 0.9786, 0.4609, 0.9625], ["In", 0.5041, 0.4982, 0.7248], ["O", 0.2884, 0.1747, 0.7909], ["Ti", 0.8591, 0.3016, 0.7263], ["O", 0.0009, 0.5933, 0.8618], ["O", 0.7771, 0.9137, 0.8156], ["O", 0.1729, 0.3559, 0.9609], ["Ti", 0.0031, 0.6651, 0.7301], ["O", 0.528, 0.3936, 0.6872], ["O", 0.4963, 0.3108, 0.739], ["O", 0.9591, 0.7243, 0.6962], ["O", 0.6973, 0.3748, 0.6379], ["O", 0.0195, 0.4977, 0.6345], ["O", 0.3212, 0.8492, 0.6839], ["Ti", 0.831, 0.7804, 0.7184], ["O", 0.5742, 0.8079, 0.8631], ["Ti", 0.8555, 0.4478, 0.8809], ["O", 0.8702, 0.6908, 0.747], ["Ti", 0.1747, 0.5003, 0.6536], ["O", 0.5985, 0.2521, 0.7929], ["In", 0.8001, 0.9908, 0.6612], ["O", 0.7124, 0.4615, 0.9095], ["O", 0.0332, 0.19, 0.7974], ["In", 0.5178, 0.3477, 0.8758], ["O", 0.6232, 0.9109, 0.6883], ["O", 0.3638, 0.8514, 0.9069], ["O", 0.4534, 0.9722, 0.6367], ["O", 0.3415, 0.1593, 0.6378], ["O", 0.4898, 0.1654, 0.9059], ["In", 0.4948, 0.8216, 0.9401], ["In", 0.9954, 0.8224, 0.9339], ["O", 0.356, 0.5502, 0.7372], ["Ti", 0.3418, 0.4941, 0.9368], ["O", 0.8507, 0.6942, 0.6394], ["In", 0.2014, 0.2182, 0.8258], ["O", 0.3252, 0.2113, 0.8597], ["O", 0.3599, 0.3532, 0.9129], ["O", 0.8846, 0.3637, 0.9144], ["O", 0.1645, 0.492, 0.792], ["O", 0.065, 0.3408, 0.7382], ["O", 0.5455, 0.5414, 0.7696], ["O", 0.1621, 0.8409, 0.9604], ["O", 0.1448, 0.8391, 0.7443], ["O", 0.4826, 0.9821, 0.9601], ["In", 0.3302, 0.8574, 0.7278], ["O", 0.6027, 0.0289, 0.8031], ["Ti", 0.5514, 0.0879, 0.7699], ["Ti", 0.0199, 0.8683, 0.6621], ["Ti", 0.1986, 0.4971, 0.7142], ["O", 0.4759, 0.4779, 0.9613], ["O", 0.9155, 0.4686, 0.7414], ["O", 0.2439, 0.5877, 0.8589]]}, "definitions": "The barrier for holes is the channel's valence edge less the insulator's, and that for electrons is the insulator's conduction edge less the channel's. By our own rule, the glass's valence edge passes over one filled level for every 20 anions, which in oxides usually puts it 0.2 to 0.7 eV under the highest, and with nitrogen can put it further. Its conduction edge passes over up to as many empty levels that are spread over fewer than ten atoms.", "run_times": ["r²SCAN and HSE06 on the channel's crystal (4 atoms): 11 s on 16 vCPUs (Intel Xeon).", "melt, quench and vibrations of the glass with PET-MAD, 6 runs (108 atoms): 738 to 2,748 s each on 4 vCPUs (AMD EPYC, Intel Xeon).", "r²SCAN relaxation of the glass in the DFT code, 6 runs (108 atoms): 266 to 1,177 s each on 16 vCPUs (Intel Xeon).", "levels of the glass in the DFT code, once with HSE06 and twice with dielectric-dependent PBE0, 6 runs (108 atoms): 435 to 688 s each on 16 vCPUs (Intel Xeon).", "melt and quench of the insulator on the channel with PET-MAD, 10 runs (293 atoms): 1,231 to 5,311 s each on 16 vCPUs (AMD EPYC).", "r²SCAN relaxation of the stack in the DFT code, 10 runs (383 atoms): 418 to 805 s each on 16 vCPUs (Intel Xeon)."]}